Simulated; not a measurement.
{"material": "TaAl₃ on Ga₂AsSb(110)", "family": "metallic compounds on III–V and II–VI semiconductors", "design": {"semiconductor": "Ga2AsSb", "face": "(110)", "contact": "TaAl3"}, "name": "TaAl₃ on Ga₂AsSb(110)", "semiconductor": "Ga2AsSb", "semiconductor_face": "(110)", "contact": "TaAl3", "contact_structure": "relaxed from COD 4312726", "contact_space_group": "I4/mmm", "spin": "none, so any magnetic order is left out", "terminating_element": null, "segregated_element": null, "method": "Periodic cells of alternating semiconductor and contact, each with two interfaces and its own orientation of the contact, which takes the strain. The learned potential PET-MAD chose each cell's endings and arrangement. Our DFT code then relaxed all but the semiconductor's middle in r²SCAN (PAW, 480 eV). A barrier joins r²SCAN's Fermi level to the bulk's HSE06 band edges through the electrostatic potential in that middle, with spin–orbit coupling in the valence edge. It and the interface energy are means of the cell's two interfaces. The interface energy is against the bulk semiconductor and the strained contact, whose strain energy is the learned potential's, at the chemical potentials given, which are in the middle of any range that is left free, and against the pure element for any added atoms. That with no reservoir has each cell at the potentials that favour it least, of those that the two crystals allow with the difference between the two mixed elements held as given. A relaxation has settled once its forces are under 0.12 eV/Å and the next step promises under 0.03 eV, or once they are under 0.35 eV/Å and two steps have gained under 0.03 eV.", "check_against_measurements": {"summary": "This method failed its comparison with measurements on such contacts. Against 47 published barriers of cleanly laid contacts on III–V crystals, nearly all pure metals and two on an antimony-covered face, it was 0.30 eV off (root mean square), and 0.19 eV too low on average. The difference between two contacts on one crystal was 0.22 eV off, which is worse than the 0.17 eV of predicting none, though the difference between two semiconductors under one metal did beat that. These compounds, the ordered alloys and interface energies are unchecked. So these values are this method's, and aren't known to be a real contact's.", "properties": {}}, "notes": ["with one cell, the barrier is that of the arrangement found, and another search could give a different one", "arsenic's chemical potential is against its layers as r²SCAN relaxed them, which lie much further apart than in grey arsenic", "every interface is clean and at 0 K; the search lets the outer 3 to 4 Å of each crystal mix, which for a reactive metal can take up most or all of the contact, as that may be only 11 Å thick", "the search is short and can miss the lowest arrangement, and the barriers have no image lowering or band bending", "the k-mesh is shifted to leave out the zone's centre, so states at a band's very edge aren't sampled; a negative barrier means that the Fermi level lies in the band, and its size is rough", "VASP supplied the band edges' small steps from the k-mesh to the true extrema, and the spin–orbit shift", "the two mixed elements' chemical potentials differ as the energies of formation of GaAs and GaSb do, or as nearly as the contact allows", "Ga₂AsSb is an ordered crystal, which stands for the alloy with equal parts", "a parent compound's calculated gap is 0.2 to 0.4 eV too narrow, so this crystal's is probably narrower than the real alloy's"], "caution": "Some of these results are doubtful; see the notes after them.", "electron_barrier_eV": 0.15, "hole_barrier_eV": 0.26, "hse06_band_gap_eV": 0.41, "interface_energy_J_per_m2": 1.3, "interface_energy_with_no_reservoir_J_per_m2": 1.36, "values_are": "means over the cells", "cells_without_a_result": 0, "barrier_standard_error_eV": 0.14, "barrier_standard_error_is": "from the 0.14 eV by which such a contact's cells usually scatter", "chemical_potentials_against_the_elements_eV": {"Ga": -0.2, "As": -0.63, "Sb": -0.2, "Ta": -0.74, "Al": -0.25}, "cells": [{"contact_face": "(100)", "contact_strains_percent": [2.6, -1.8], "area_angstrom2": 98.6, "formula": "Al63As24Ga48Sb24Ta20", "electron_barrier_eV": 0.15, "hole_barrier_eV": 0.26, "interface_energy_J_per_m2": 1.3, "rough_electron_barriers_at_the_semiconductors_upper_and_lower_faces_from_the_field_in_its_middle_eV": [0.28, 0.02], "k_mesh": [4, 2, 1], "largest_force_eV_per_angstrom": 0.091, "relaxation_settled": true, "thickest_mixed_layer_angstrom": 0.0, "contact_atoms": 83, "contact_atoms_over_3.6_angstrom_from_the_semiconductors": 54, "structure_from_the_learned_potential": {"lattice_angstrom": [[8.351, 0.0, 0.0], [0.0, 11.811, 0.0], [2.078, 1.778, 38.425]], "species": ["Al", "Al", "Al", "Al", "Al", "Ta", "Al", "Al", "Al", "Ta", "Al", "Ta", "Al", "Al", "Ta", "Al", "Ta", "Al", "Al", "Al", "Al", "Al", "Al", "Ta", "Ga", "Ga", "Sb", "Sb", "Ga", "Ga", "Sb", "Sb", "Ga", "Ga", "Ga", "As", "Ga", "As", "As", "As", "Ga", "Ga", "Ga", "Ga", "Ga", "Sb", "Ga", "Sb", "Sb", "Sb", "As", "Ga", "As", "Ga", "As", "Ga", "As", "Ga", "Ga", "Sb", "Ga", "Sb", "Ga", "Sb", "Ga", "Sb", "As", "Ga", "As", "Ga", "As", "Ga", "As", "Ga", "Ga", "Sb", "Ga", "Sb", "Ga", "Sb", "Ga", "Sb", "As", "Ga", "As", "Ga", "As", "Ga", "As", "Ga", "Ga", "Sb", "Ga", "Sb", "Ga", "Sb", "Ga", "Sb", "As", "As", "As", "As", "Ga", "Ga", "Ga", "Ga", "Sb", "Ga", "Ga", "Ga", "Ga", "Sb", "Sb", "Sb", "Ga", "As", "As", "As", "As", "Ga", "Al", "Al", "Al", "Al", "Al", "Al", "Al", "Al", "Al", "Ta", "Ta", "Ta", "Ta", "Ta", "Al", "Al", "Al", "Al", "Al", "Al", "Al", "Al", "Al", "Al", "Al", "Al", "Al", "Al", "Al", "Al", "Al", "Al", "Ta", "Ta", "Ta", "Al", "Al", "Al", "Al", "Al", "Al", "Al", "Al", "Al", "Ta", "Ta", "Ta", "Al", "Al", "Al", "Al", "Al", "Al", "Al", "Al", "Al", "Ta", "Ta", "Ta"], "cartesian_positions_angstrom": [[6.259, 5.913, -15.838], [6.254, 9.871, -15.856], [2.094, 5.91, -15.838], [2.098, 9.869, -15.854], [0.003, 7.89, -15.815], [4.176, 7.908, -15.852], [0.006, 3.926, -15.756], [0.004, 11.848, -15.765], [6.262, 1.983, -15.747], [4.176, 11.821, -15.757], [2.091, 1.982, -15.747], [4.177, 3.953, -15.746], [6.288, 7.893, -14.034], [2.063, 7.888, -14.033], [-0.0, 5.905, -13.948], [6.245, 11.744, -13.907], [-0.001, 9.892, -13.933], [2.127, 3.993, -13.863], [6.23, 3.996, -13.863], [2.108, 11.742, -13.909], [4.176, 6.044, -13.851], [4.176, 1.987, -13.799], [4.174, 9.776, -13.776], [0.0, 1.982, -13.747], [6.41, 9.514, -12.042], [0.005, 4.168, -11.868], [2.036, 6.355, -11.801], [6.34, 6.372, -11.8], [-0.003, 11.544, -11.737], [1.926, 9.495, -12.036], [2.204, 1.838, -11.762], [6.153, 1.845, -11.762], [4.201, 4.534, -11.627], [4.165, 11.264, -11.531], [6.31, 9.172, -9.575], [8.356, 10.599, -9.338], [2.054, 9.177, -9.571], [0.008, 4.269, -9.371], [4.182, 10.41, -9.208], [4.184, 4.276, -9.197], [2.091, 2.953, -9.278], [6.275, 2.953, -9.274], [0.003, 5.85, -7.33], [4.178, 5.885, -7.292], [4.176, 11.73, -7.197], [6.283, 7.464, -7.47], [0.002, 11.734, -7.208], [2.074, 7.464, -7.472], [2.088, 1.421, -7.224], [6.266, 1.42, -7.222], [0.0, 10.334, -5.22], [6.264, 8.96, -5.22], [0.0, 4.429, -5.22], [6.264, 3.055, -5.22], [4.176, 10.334, -5.22], [2.088, 8.96, -5.22], [4.176, 4.429, -5.22], [2.088, 3.055, -5.22], [0.0, 11.708, -3.132], [6.264, 7.381, -3.132], [0.0, 5.803, -3.132], [6.264, 1.476, -3.132], [4.176, 11.708, -3.132], [2.088, 7.381, -3.132], [4.176, 5.803, -3.132], [2.088, 1.476, -3.132], [0.0, 10.334, -1.044], [6.264, 8.96, -1.044], [0.0, 4.429, -1.044], [6.264, 3.055, -1.044], [4.176, 10.334, -1.044], [2.088, 8.96, -1.044], [4.176, 4.429, -1.044], [2.088, 3.055, -1.044], [0.0, 11.708, 1.044], [6.264, 7.381, 1.044], [0.0, 5.803, 1.044], [6.264, 1.476, 1.044], [4.176, 11.708, 1.044], [2.088, 7.381, 1.044], [4.176, 5.803, 1.044], [2.088, 1.476, 1.044], [0.0, 10.334, 3.132], [6.264, 8.96, 3.132], [0.0, 4.429, 3.132], [6.264, 3.055, 3.132], [4.176, 10.334, 3.132], [2.088, 8.96, 3.132], [4.176, 4.429, 3.132], [2.088, 3.055, 3.132], [0.0, 11.708, 5.22], [6.264, 7.381, 5.22], [0.0, 5.803, 5.22], [6.264, 1.476, 5.22], [4.176, 11.708, 5.22], [2.088, 7.381, 5.22], [4.176, 5.803, 5.22], [2.088, 1.476, 5.22], [4.209, 10.196, 7.265], [8.316, 10.198, 7.266], [8.313, 4.506, 7.273], [4.208, 4.508, 7.274], [2.085, 3.277, 7.158], [6.259, 3.076, 7.29], [2.086, 8.842, 7.473], [6.264, 8.788, 7.49], [2.087, 1.353, 8.826], [4.346, 11.883, 9.005], [8.173, 11.887, 9.007], [0.006, 5.761, 9.438], [4.172, 5.764, 9.44], [6.259, 1.763, 9.498], [2.087, 7.357, 9.773], [6.265, 7.347, 9.902], [2.098, 2.064, 11.24], [4.17, 4.026, 11.332], [0.004, 4.027, 11.335], [4.135, 11.459, 11.461], [0.033, 11.459, 11.462], [2.08, 7.751, 12.604], [6.256, 7.688, 12.863], [6.258, 3.833, 12.9], [6.26, 11.599, 12.944], [0.02, 9.646, 13.123], [4.145, 9.648, 13.123], [4.131, 5.715, 13.14], [0.03, 5.71, 13.143], [8.294, 1.776, 13.161], [4.225, 1.775, 13.164], [2.082, 11.715, 13.206], [2.081, 3.706, 13.24], [6.256, 9.602, 14.95], [6.256, 5.783, 14.962], [6.256, 1.805, 14.979], [2.082, 9.652, 14.954], [2.082, 5.764, 14.96], [8.326, 3.777, 15.03], [4.186, 3.778, 15.031], [8.327, 11.62, 15.033], [8.342, 7.693, 15.03], [4.185, 11.618, 15.034], [4.17, 7.693, 15.032], [2.087, 1.789, 15.087], [4.168, 9.672, 16.912], [4.178, 1.796, 16.924], [4.167, 5.724, 16.917], [8.342, 9.671, 16.914], [8.333, 1.796, 16.925], [8.344, 5.724, 16.918], [6.261, 11.624, 16.88], [6.261, 3.779, 16.884], [6.261, 7.697, 16.91], [2.08, 11.635, 16.929], [2.08, 3.763, 16.936], [2.079, 7.701, 16.896], [8.344, 11.644, 18.81], [8.343, 3.762, 18.821], [8.339, 7.692, 18.811], [4.166, 11.643, 18.812], [4.168, 3.761, 18.822], [4.172, 7.692, 18.812], [2.085, 1.8, 18.827], [2.086, 5.726, 18.815], [2.085, 9.668, 18.808], [6.255, 1.806, 18.818], [6.255, 5.721, 18.834], [6.254, 9.67, 18.813], [4.165, 1.809, 20.735], [4.165, 5.717, 20.737], [4.161, 9.667, 20.694], [8.344, 1.809, 20.735], [8.346, 5.717, 20.738], [8.348, 9.666, 20.695], [6.26, 3.761, 20.766], [6.261, 7.688, 20.733], [6.26, 11.656, 20.713], [2.079, 3.765, 20.754], [2.078, 7.69, 20.705], [2.078, 11.644, 20.713]]}, "structure_relaxed_in_r2scan": {"lattice_angstrom": [[8.351, 0.0, 0.0], [0.0, 11.811, 0.0], [2.078, 1.773, 38.417]], "species": ["Al", "Al", "Al", "Al", "Al", "Ta", "Al", "Al", "Al", "Ta", "Al", "Ta", "Al", "Al", "Ta", "Al", "Ta", "Al", "Al", "Al", "Al", "Al", "Al", "Ta", "Ga", "Ga", "Sb", "Sb", "Ga", "Ga", "Sb", "Sb", "Ga", "Ga", "Ga", "As", "Ga", "As", "As", "As", "Ga", "Ga", "Ga", "Ga", "Ga", "Sb", "Ga", "Sb", "Sb", "Sb", "As", "Ga", "As", "Ga", "As", "Ga", "As", "Ga", "Ga", "Sb", "Ga", "Sb", "Ga", "Sb", "Ga", "Sb", "As", "Ga", "As", "Ga", "As", "Ga", "As", "Ga", "Ga", "Sb", "Ga", "Sb", "Ga", "Sb", "Ga", "Sb", "As", "Ga", "As", "Ga", "As", "Ga", "As", "Ga", "Ga", "Sb", "Ga", "Sb", "Ga", "Sb", "Ga", "Sb", "As", "As", "As", "As", "Ga", "Ga", "Ga", "Ga", "Sb", "Ga", "Ga", "Ga", "Ga", "Sb", "Sb", "Sb", "Ga", "As", "As", "As", "As", "Ga", "Al", "Al", "Al", "Al", "Al", "Al", "Al", "Al", "Al", "Ta", "Ta", "Ta", "Ta", "Ta", "Al", "Al", "Al", "Al", "Al", "Al", "Al", "Al", "Al", "Al", "Al", "Al", "Al", "Al", "Al", "Al", "Al", "Al", "Ta", "Ta", "Ta", "Al", "Al", "Al", "Al", "Al", "Al", "Al", "Al", "Al", "Ta", "Ta", "Ta", "Al", "Al", "Al", "Al", "Al", "Al", "Al", "Al", "Al", "Ta", "Ta", "Ta"], "cartesian_positions_angstrom": [[6.255, 5.902, -15.814], [6.254, 9.874, -15.841], [2.101, 5.902, -15.816], [2.101, 9.874, -15.842], [0.002, 7.886, -15.808], [4.177, 7.909, -15.847], [0.003, 3.927, -15.737], [0.003, 11.846, -15.774], [6.267, 1.985, -15.727], [4.177, 11.825, -15.767], [2.088, 1.985, -15.728], [4.178, 3.958, -15.763], [6.285, 7.887, -14.035], [2.07, 7.888, -14.036], [0.003, 5.914, -13.936], [6.235, 11.761, -13.904], [0.002, 9.902, -13.938], [2.118, 3.989, -13.867], [6.237, 3.989, -13.867], [2.12, 11.761, -13.904], [4.178, 6.056, -13.839], [4.177, 2.008, -13.787], [4.177, 9.772, -13.776], [0.002, 1.932, -13.744], [6.42, 9.524, -12.055], [0.002, 4.191, -11.892], [2.007, 6.412, -11.766], [6.35, 6.413, -11.764], [0.003, 11.498, -11.76], [1.932, 9.521, -12.054], [2.232, 1.849, -11.777], [6.124, 1.848, -11.778], [4.179, 4.638, -11.629], [4.172, 11.117, -11.538], [6.31, 9.159, -9.571], [8.354, 10.595, -9.336], [2.045, 9.157, -9.57], [0.003, 4.225, -9.393], [4.178, 10.374, -9.176], [4.179, 4.288, -9.186], [2.112, 2.937, -9.284], [6.246, 2.935, -9.284], [0.001, 5.829, -7.342], [4.177, 5.892, -7.284], [4.176, 11.735, -7.19], [6.292, 7.456, -7.472], [0.001, 11.732, -7.2], [2.062, 7.456, -7.472], [2.089, 1.419, -7.224], [6.265, 1.418, -7.223], [0.0, 10.334, -5.22], [6.264, 8.96, -5.22], [0.0, 4.429, -5.22], [6.264, 3.055, -5.22], [4.176, 10.334, -5.22], [2.088, 8.96, -5.22], [4.176, 4.429, -5.22], [2.088, 3.055, -5.22], [0.0, 11.708, -3.132], [6.264, 7.381, -3.132], [0.0, 5.803, -3.132], [6.264, 1.476, -3.132], [4.176, 11.708, -3.132], [2.088, 7.381, -3.132], [4.176, 5.803, -3.132], [2.088, 1.476, -3.132], [0.0, 10.334, -1.044], [6.264, 8.96, -1.044], [0.0, 4.429, -1.044], [6.264, 3.055, -1.044], [4.176, 10.334, -1.044], [2.088, 8.96, -1.044], [4.176, 4.429, -1.044], [2.088, 3.055, -1.044], [0.0, 11.708, 1.044], [6.264, 7.381, 1.044], [0.0, 5.803, 1.044], [6.264, 1.476, 1.044], [4.176, 11.708, 1.044], [2.088, 7.381, 1.044], [4.176, 5.803, 1.044], [2.088, 1.476, 1.044], [0.0, 10.334, 3.132], [6.264, 8.96, 3.132], [0.0, 4.429, 3.132], [6.264, 3.055, 3.132], [4.176, 10.334, 3.132], [2.088, 8.96, 3.132], [4.176, 4.429, 3.132], [2.088, 3.055, 3.132], [0.0, 11.708, 5.22], [6.264, 7.381, 5.22], [0.0, 5.803, 5.22], [6.264, 1.476, 5.22], [4.176, 11.708, 5.22], [2.088, 7.381, 5.22], [4.176, 5.803, 5.22], [2.088, 1.476, 5.22], [4.208, 10.198, 7.257], [8.316, 10.199, 7.257], [8.308, 4.507, 7.272], [4.215, 4.508, 7.273], [2.086, 3.271, 7.165], [6.261, 3.073, 7.303], [2.086, 8.852, 7.46], [6.262, 8.797, 7.487], [2.084, 1.356, 8.853], [4.347, 11.888, 8.99], [8.173, 11.889, 8.99], [0.023, 5.767, 9.431], [4.149, 5.769, 9.431], [6.26, 1.755, 9.515], [2.086, 7.384, 9.755], [6.262, 7.334, 9.896], [2.086, 2.077, 11.259], [4.149, 4.016, 11.301], [0.015, 4.016, 11.303], [4.125, 11.434, 11.452], [0.04, 11.435, 11.453], [2.081, 7.723, 12.63], [6.255, 7.687, 12.848], [6.256, 3.749, 12.858], [6.257, 11.648, 12.902], [0.015, 9.706, 13.16], [4.147, 9.706, 13.16], [4.137, 5.638, 13.145], [0.024, 5.637, 13.146], [8.333, 1.763, 13.197], [4.182, 1.763, 13.198], [2.082, 11.707, 13.234], [2.081, 3.703, 13.258], [6.256, 9.585, 14.945], [6.256, 5.79, 14.929], [6.257, 1.796, 14.985], [2.08, 9.646, 14.953], [2.081, 5.763, 14.957], [8.313, 3.757, 15.031], [4.2, 3.757, 15.031], [8.318, 11.634, 15.041], [8.357, 7.689, 15.019], [4.195, 11.633, 15.041], [4.155, 7.689, 15.019], [2.082, 1.786, 15.101], [4.168, 9.67, 16.915], [4.18, 1.793, 16.921], [4.163, 5.716, 16.916], [8.344, 9.67, 16.915], [8.332, 1.793, 16.921], [8.349, 5.716, 16.916], [6.257, 11.626, 16.892], [6.257, 3.775, 16.891], [6.257, 7.687, 16.921], [2.08, 11.62, 16.935], [2.08, 3.778, 16.936], [2.08, 7.698, 16.883], [8.346, 11.637, 18.818], [8.346, 3.767, 18.823], [8.341, 7.688, 18.809], [4.166, 11.636, 18.818], [4.167, 3.767, 18.823], [4.171, 7.688, 18.809], [2.082, 1.801, 18.82], [2.081, 5.727, 18.82], [2.082, 9.66, 18.814], [6.256, 1.806, 18.821], [6.256, 5.724, 18.831], [6.256, 9.658, 18.81], [4.163, 1.81, 20.734], [4.164, 5.71, 20.744], [4.169, 9.662, 20.709], [8.349, 1.81, 20.734], [8.348, 5.71, 20.744], [8.342, 9.662, 20.709], [6.257, 3.76, 20.748], [6.258, 7.691, 20.722], [6.257, 11.646, 20.704], [2.08, 3.764, 20.738], [2.08, 7.686, 20.706], [2.08, 11.64, 20.699]]}}], "notes_on_the_results": {"notes": ["at electron barriers under 0.19 eV the Fermi level is inside r²SCAN's own conduction band, whose electrons may hold the barrier up", "the search could add or remove atoms at the chemical potentials given, as if from a reservoir, and the interface energy includes what that gained; had the two crystals been their only source, with pure elements left over or the alloy's proportions shifted, the same cells would give 1.36 J/m², or less if those elements reacted in turn"]}, "run_times": ["structure search with the learned potential PET-MAD, 3 runs (179 to 185 atoms): 972 to 1,259 s each on 16 vCPUs (AMD EPYC).", "r²SCAN relaxation in our DFT code (179 atoms): 220 s on 16 vCPUs (AMD EPYC).", "r²SCAN single point in our DFT code (179 atoms): 1,966 s on 16 vCPUs (Intel Xeon)."]}